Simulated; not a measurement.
{"formula": "BiZr2Se6", "space_group": "C2/m", "property": "one free layer's structure and bands, and the energy to peel it off the crystal", "method": {"name": "r²SCAN+rVV10", "program": "dft", "known_error": "In our tests its exfoliation energies lay within the wide scatter of measurements for three crystals and 35% under the one measurement for a fourth, and of gapless layers only graphene has been compared, whose work function it put 0.3 eV too low."}, "notes": ["The layer's values leave out spin–orbit coupling.", "The shortest contact between the crystal's layers is Se–Se.", "The layer was relaxed with about 14 Å of vacuum between its images, keeping its symmetry, and wasn't tested for distortions or unstable vibrations. Its cell is converged to about 0.3% by its stress, with any steps made between relaxations in fixed cells.", "The space group and the ground state are the bulk crystal's, as are the sizes of the errors in the later notes, though their warnings about the method hold for the layer too."], "caution": "Some of these results are doubtful; see the notes after them.", "structure": {"free_layer": {"layer_group_in_its_standard_setting": "c2/m11", "cell": {"a": 3.795, "b": 10.412, "gamma": 100.5}, "columns": ["element", "x", "y", "height_Å"], "atoms": [["Zr", 0.3306, 0.6611, -0.054], ["Zr", 0.6694, 0.3389, 0.054], ["Bi", 0.0, 0.0, 0.0], ["Se", 0.5661, 0.1322, -1.636], ["Se", 0.8825, 0.7651, -1.614], ["Se", 0.2219, 0.4438, -1.565], ["Se", 0.7781, 0.5562, 1.565], ["Se", 0.1175, 0.2349, 1.614], ["Se", 0.4339, 0.8678, 1.636]], "relaxed_in": "r²SCAN+rVV10"}, "bulk_crystal": {"cell": {"a": 17.435, "b": 3.827, "c": 7.381, "beta": 100.72}, "sites": [["Zr", "4i", 0.3307, 0, 0.6613], ["Bi", "2a", 0, 0, 0], ["Se", "4i", 0.1691, 0, 0.0853], ["Se", "4i", 0.173, 0, 0.599], ["Se", "4i", 0.4892, 0, 0.7056]], "relaxed_in": "r²SCAN+rVV10", "starting_structure": "a guess, made by putting other elements into a known structure and scaling its cell"}}, "values": {"exfoliation_energy_meV_per_Å2": 18.4, "exfoliation_energy_meV_per_atom": 81, "exfoliation_energy_from_a_better_stacking_meV_per_Å2": 19.0, "layer_band_gap_eV": 0.0, "layer_states_at_fermi_level_per_eV_per_atom": 0.3, "layer_work_function_eV": 6.27, "layer_magnetic_order": "none", "layer_thickness_between_outermost_nuclei_Å": 3.27, "layer_strain_when_freed_percent": -0.8, "layer_spacing_in_the_crystal_Å": 6.12, "shortest_contact_between_layers_Å": 3.13}, "ground_state": {"method": "r²SCAN+rVV10", "program": "dft", "energy_above_hull_meV_per_atom": 100, "magnetic_order": "none"}, "notes_on_the_results": {"notes": ["By an estimate from runs of rigid layers, the crystal would gain 0.5 meV/Å² by sliding its layers to another stacking."]}, "run_times": {"this_property": ["r²SCAN+rVV10 single point, 16 runs (9 atoms): from 15 s (90 k-points, cell with vacuum) to 57 s (990 k-points) on 16 vCPUs (AMD EPYC), summing to 11 min.", "r²SCAN+rVV10 relaxation in a fixed cell, 4 runs (9 atoms, 90 k-points, cell with vacuum): from 21 s (6 steps) to 31 s (5 steps) on 16 vCPUs (AMD EPYC), summing to 1.7 min.", "r²SCAN+rVV10 single point with band energies (9 atoms, 90 k-points, bands at 96 k-points, cell with vacuum): 28 s on 16 vCPUs (AMD EPYC).", "Together these used 3.5 vCPU-hours."]}}